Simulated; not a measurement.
{"formula": "Y2Sc4Ni3C3", "space_group": "C2/c", "property": "plasma frequency and Fermi velocity", "method": {"name": "r²SCAN", "program": "The DFT code and BoltzTraP2 26.3.1", "known_error": "In our tests on 28 metals, its plasma frequencies missed the measured ones by 13% in the median and were mostly too high, most of all in the magnets Fe and FeSn, at 1.7 and 2.6 times the measured."}, "notes": ["BoltzTraP2 interpolated the bands from 164 irreducible k-points. The sums over the Fermi surface are at 300 K, without spin–orbit coupling. The plasma frequency is Drude's, unscreened. All electrons are taken to have one mean free path λ, which isn't calculated. Correlations that make electrons heavier are left out."], "structure": {"cell": {"a": 10.068, "b": 5.813, "c": 13.448, "beta": 105.17}, "sites": [["Y", "8f", 0.0413, 0.0817, 0.8836], ["Sc", "8f", 0.1148, 0.412, 0.0908], ["Sc", "8f", 0.22, 0.4194, 0.4092], ["Ni", "4e", 0, 0.4107, 0.25], ["Ni", "8f", 0.2497, 0.1655, 0.2503], ["C", "4c", 0.25, 0.25, 0], ["C", "8f", 0.0851, 0.2542, 0.5007]], "relaxed_in": "r²SCAN", "starting_structure": "a calculated one from the Open Quantum Materials Database"}, "values": {"plasma_frequency_eV": 1.77, "rms_fermi_velocity_1e5_m_per_s": 3.39, "resistivity_times_mean_free_path_1e-16_ohm_m2": 56.5, "lowest_plasma_frequency_eV": 1.19, "highest_plasma_frequency_eV": 2.03, "resistivity_times_mean_free_path_along_best_axis_1e-16_ohm_m2": 43.2, "resistivity_times_mean_free_path_along_worst_axis_1e-16_ohm_m2": 116}, "ground_state": {"method": "r²SCAN", "program": "dft", "energy_above_hull_meV_per_atom": 98, "magnetic_order": "none"}, "notes_on_the_results": {"notes": ["The plasma frequency is 2.03 eV along a, 1.96 along b and 1.19 normal to the ab plane, with a root mean square of 1.77. On their own k-mesh, these sums have 0.17 states per eV and atom at the Fermi level.", "The resistivity times λ is 43.2 × 10⁻¹⁶ Ω m² along a, 47.0 along b and 116 normal to the ab plane, with a harmonic mean of 56.5."]}, "run_times": {"this_property": ["r²SCAN single point with band energies, 3 runs (24 atoms, 144 k-points): from 13 s (bands at 57 k-points) to 66 s (bands at 164 k-points) on 16 vCPUs, summing to 1.9 min.", "BoltzTraP2, band interpolation and Boltzmann transport, 2 runs (24 atoms, 9 bands): 3 s (57 irreducible k-points) and 4 s (164 irreducible k-points) on 4 vCPUs (AMD EPYC).", "Together these used 31 vCPU-minutes."]}}